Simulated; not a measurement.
{"formula": "TbMnO3", "space_group": "Pnma", "property": "the optical frequencies, with the atoms that move in each", "method": {"name": "lattice dynamics at Γ, starting from the crystal as relaxed in AM05", "program": "VASP 6.6.1", "run_in": "AM05", "as_run": ["VASP calculated the vibrations at Γ from displacements in AM05, for the relaxed crystal, in its magnetic order and averaged over that order's domains."], "in_general": "The harmonic frequencies at the zone centre of the primitive cell are calculated in the ground state's own method and magnetic order, for a metal or an insulator. They leave out the longitudinal shift, anharmonicity and the rest of the zone, so they can't show that a crystal is stable. Against 15 or more crystals' measurements, r²SCAN's and HSE06's highest frequency was typically 2 or 3% off, more if soft. Our DFT code gives the force constants, or VASP the forces on displaced atoms, from which our own scripts take them. The scripts impose the crystal's symmetry and the acoustic sum rule, and find the modes.", "caveats": ["Our PAW files hold the 4f electrons of Tb in the core, as those of a trivalent ion, so its 4f moments and levels are left out unless a method treats that shell by name."]}, "notes": ["VASP calculated the vibrations at Γ from displacements in AM05, for the relaxed crystal, in its magnetic order and averaged over that order's domains."], "structure": {"cell": {"a": 5.829, "b": 7.303, "c": 5.214}, "sites": [["Tb", "4c", 0.0872, 0.25, 0.4792], ["Mn", "4a", 0, 0, 0], ["O", "4c", 0.468, 0.25, 0.6081], ["O", "8d", 0.1745, 0.5522, 0.7008]], "relaxed_in": "AM05", "starting_structure": "a measured one from the Crystallography Open Database"}, "values": {"lowest_optical_vibration_at_Γ_in_cm⁻¹": 78, "highest_vibration_at_Γ_without_the_longitudinal_shift_in_cm⁻¹": 629}, "notes_on_the_results": {"notes": ["Optical vibrations at Γ in cm⁻¹, each with the element that has the largest share of its kinetic energy: 78 (80% Tb), 92 (76% Tb), 109 (98% Tb), 110 (70% Tb), 112 (97% Tb), 135 (98% Tb), 135 (96% Tb), 155 (94% Tb), 162 (60% Mn), 163 (99% Tb), 167 (61% Mn), 176 (38% Mn), 180 (60% Mn), 186 (74% Mn), 196 (60% Mn), 206 (63% Mn), 243 (45% Mn), 246 (65% Mn), 259 (61% Mn), 274 (51% O), 277 (98% O), 277 (96% O), 298 (60% O), 304 (99% O), 311 (99% O), 313 (73% O), 315 (94% O), 315 (85% O), 322 (99% O), 322 (99% O), 322 (58% O), 344 (97% O), 344 (52% O), 358 (97% O), 374 (76% O), 376 (78% Mn), 380 (100% O), 387 (87% O), 434 (100% O), 437 (100% O), 457 (100% O), 457 (86% O), 458 (100% O), 484 (84% O), 491 (100% O), 495 (80% O), 500 (99% O), 507 (98% O), 510 (77% O), 511 (69% O), 540 (75% O), 546 (80% O), 549 (100% O), 569 (87% O), 570 (100% O), 579 (88% O), 629 (99% O). In a polar crystal these are the transverse frequencies.", "Each element's frequency in cm⁻¹, if one of its atoms moved in every primitive cell, all in step, with the other atoms held, as a root mean square over sites and directions: Tb 144, Mn 299 and O 419. The root mean square of all the frequencies at Γ, with the three acoustic ones as zero, is 357 cm⁻¹."]}, "run_times": {"this_calculation": ["VASP, AM05 forces in one displaced cell for Γ phonons, 34 runs (40 atoms, 90 k-points, spin-polarised): 29 to 99 min each on 16 vCPUs, summing to 37 h."]}}